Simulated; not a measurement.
{"formula": "PbGeO3", "space_group": "Pm-3m", "property": "spin–orbit splittings at the band edges", "method": {"name": "r²SCAN with spin–orbit coupling", "program": "dft", "known_error": "In our tests on 11 semiconductors with no atom heavier than tellurium, r²SCAN's split-off energies were typically 5% under the measured ones (in Carrier and Wei, arXiv:cond-mat/0403409), while its gaps are usually too narrow, and its spin splittings have had only one test against measurement (Sakano et al., arXiv:1205.3005)."}, "notes": ["The bands, and so the gap, were made self-consistent with spin–orbit coupling, with no atom moved.", "The crystal has an inversion, which with time reversal keeps every level twofold, so no band's spins are split.", "The remaining notes are on the crystal's structure and ground state.", "A real form can lie above another if it is made at high pressure or temperature. DFT can also misrank two forms, as r²SCAN puts rutile above anatase, and hcp Co above bcc."], "caution": "The crystal's structure or ground state is in some doubt; see the notes after the results.", "structure": {"cell": {"a": 3.84}, "sites": [["Pb", "1a", 0, 0, 0], ["Ge", "1b", 0.5, 0.5, 0.5], ["O", "3c", 0, 0.5, 0.5]], "relaxed_in": "r²SCAN", "starting_structure": "a calculated one from the Materials Project"}, "values": {"r²SCAN_gap_without_the_coupling_eV": 0.15, "r²SCAN_gap_with_the_coupling_eV": 0.13, "valence_top_at": "X", "conduction_bottom_at": "Γ", "valence_spin_splitting_meV": 0, "valence_spin_splitting_coefficient_α_eV_Å": 0, "conduction_spin_splitting_meV": 0, "conduction_spin_splitting_coefficient_α_eV_Å": 0}, "measured": ["Measured on PbGeO3 (phase not stated): optical gap 3.94 eV (powder, nanostructure, flower-like microstructures of nanorods 100-300 nm wide, optical absorption edge)."], "ground_state": {"method": "r²SCAN", "program": "dft", "energy_above_hull_meV_per_atom": 177, "magnetic_order": "none"}, "notes_on_the_results": {"notes": ["Without the coupling, neither edge is a threefold level that lies clear of the other bands, so no split-off energy is given.", "The remaining notes are on the crystal's structure and ground state.", "The crystal lies 177 meV per atom above another structure of this formula, a measured one (COD 2209159) in space group R-3.", "In r²SCAN, a gap as narrow as this crystal's is often half the real one, or less."]}, "run_times": {"this_property": ["r²SCAN+SOC single point with band energies (5 atoms, 256 k-points, with a search for the band edges over many further k-points): 6 s on 4 vCPUs (AMD EPYC)."]}}